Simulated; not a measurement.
{"formula": "CoInSn", "space_group": "Fddd", "property": "plasma frequency and Fermi velocity", "method": {"name": "r²SCAN", "program": "The DFT code and BoltzTraP2 26.3.1", "known_error": "In our tests on 28 metals, its plasma frequencies missed the measured ones by 13% in the median and were mostly too high, most of all in the magnets Fe and FeSn, at 1.7 and 2.6 times the measured."}, "notes": ["BoltzTraP2 interpolated the bands from 1144 irreducible k-points. The sums over the Fermi surface are at 300 K, without spin–orbit coupling. The plasma frequency is Drude's, unscreened. All electrons are taken to have one mean free path λ, which isn't calculated. Correlations that make electrons heavier are left out.", "These are the figures of the magnetic order that is given, and can change much with that order.", "The remaining notes are on the crystal's structure and ground state.", "r²SCAN puts the magnetic metals Cr, Fe and Co too low in energy beside many of their compounds, so one that has been made can seem unstable, most of all where that element is among its competing phases. r²SCAN puts grey tin, the reference for Sn, about 0.1 eV per atom too far below white tin, the metal (against the real difference in Mehl et al., arXiv:2010.07168). So a metal's formation energy can be about 0.1 eV too high for each Sn atom, as our fit to measured intermetallics also finds, with a wide scatter. That changes its energy above the hull only where elemental Sn is a competing phase."], "caution": "The crystal's structure or ground state is in some doubt; see the notes after the results.", "structure": {"origin_choice": 2, "cell": {"a": 5.164, "b": 9.57, "c": 17.763}, "sites": [["Co", "16g", 0.125, 0.125, 0.2527], ["In", "16f", 0.125, 0.2836, 0.125], ["Sn", "16g", 0.125, 0.125, 0.54]], "relaxed_in": "r²SCAN", "starting_structure": "a calculated one from the Alexandria database"}, "values": {"plasma_frequency_eV": 3.24, "rms_fermi_velocity_1e5_m_per_s": 3.81, "resistivity_times_mean_free_path_1e-16_ohm_m2": 19.2, "lowest_plasma_frequency_eV": 3.1, "highest_plasma_frequency_eV": 3.36, "resistivity_times_mean_free_path_along_best_axis_1e-16_ohm_m2": 17.9, "resistivity_times_mean_free_path_along_worst_axis_1e-16_ohm_m2": 20.7}, "ground_state": {"method": "r²SCAN", "program": "dft", "energy_above_hull_meV_per_atom": 92, "magnetic_order": "antiferromagnetic"}, "notes_on_the_results": {"notes": ["The plasma frequency is 3.36 eV along b, 3.27 along a and 3.10 along c, with a root mean square of 3.24. On their own k-mesh, these sums have 0.51 states per eV and atom at the Fermi level.", "The resistivity times λ is 17.9 × 10⁻¹⁶ Ω m² along b, 19.1 along a and 20.7 along c, with a harmonic mean of 19.2.", "The remaining notes are on the crystal's structure and ground state.", "DFT often gives a metal weak moments that the real one lacks, so this one's may not be real."]}, "run_times": {"this_property": ["r²SCAN single point with band energies, 8 runs (12 atoms, 480 k-points, spin-polarised): from 69 s to 2.5 min (both of those: bands at 320 k-points) on 16 vCPUs, summing to 14 min.", "BoltzTraP2, band interpolation and Boltzmann transport, 4 runs (12 atoms, 14 bands): from 4 s (70 irreducible k-points) to 11 s (1,144 irreducible k-points) on 4 vCPUs (Intel Xeon), summing to 27 s.", "Together these used 3.7 vCPU-hours."]}}